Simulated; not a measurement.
{"formula": "RbLiMo3O10", "space_group": "Pnma", "property": "band gap", "method": {"name": "HSE06, without phonons or spin–orbit coupling, but for the values that name the coupling", "program": "dft"}, "notes": ["HSE06's band edges were sought on its k-mesh, at points where the ground state's bands lie at or near their edges, and where its own levels pointed to a narrower gap. So a place that symmetry doesn't fix is usually taken from those bands, and is only rough.", "Coordinates of k are in the reciprocal axes of the conventional cell."], "structure": {"cell": {"a": 8.643, "b": 7.542, "c": 13.705}, "sites": [["Rb", "4c", 0.0966, 0.25, 0.0979], ["Li", "4c", 0.0605, 0.25, 0.8489], ["Mo", "4c", 0.1745, 0.25, 0.5993], ["Mo", "8d", 0.1318, 0.0016, 0.3977], ["O", "4c", 0.1299, 0.25, 0.4339], ["O", "4c", 0.1558, 0.25, 0.7236], ["O", "4c", 0.372, 0.25, 0.5766], ["O", "4c", 0.418, 0.25, 0.9111], ["O", "8d", 0.1008, 0.0323, 0.2765], ["O", "8d", 0.1142, 0.0132, 0.5657], ["O", "8d", 0.1723, 0.0428, 0.9087]], "relaxed_in": "r²SCAN", "starting_structure": "a measured one from the Crystallography Open Database"}, "values": {"band_gap_eV": 4.2, "gap_type": "indirect", "valence_top_at": "Γ", "conduction_bottom_at": "zone-boundary point k = (0, 0.5, 0.5)", "least_direct_gap_eV": 4.39, "least_direct_gap_at": "near k = (0, 0.43, 0)", "band_gap_with_spin_orbit_eV": 4.19}, "ground_state": {"method": "r²SCAN", "program": "dft", "energy_above_hull_meV_per_atom": 0, "band_gap_eV": 3.09, "magnetic_order": "none"}, "notes_on_the_results": {"notes": ["The gap with spin–orbit coupling is HSE06's, less the 0.01 eV that the coupling takes from the gap in r²SCAN on this structure."], "on_the_method": {"known_error": "In our tests on 35 oxides of early transition metals to which it gave over 4 eV, HSE06's gap was always wider than the measured one, mostly an edge of absorption, by 1.0 eV on average."}}, "run_times": {"this_property": ["HSE06 single point with band energies (60 atoms, 8 k-points, bands at 5 k-points): 47 s on 32 vCPUs (Intel Xeon).", "r²SCAN+SOC single point with band energies (60 atoms, 12 k-points, with a search for the band edges over many further k-points): 52 s on 16 vCPUs (AMD EPYC).", "Together these used 39 vCPU-minutes.", "Of these, the runs added for a study of the band edges with spin–orbit coupling (methods run: r²SCAN+SOC) used 14 vCPU-minutes.", "A calculation may also rest on runs that weren't added for it."]}}